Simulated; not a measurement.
{"series": "Adatoms on Co(0001) with In in a quarter of its top layer", "what_changes": "the adatom", "about": "These values are gathered from the members' own records, and the series may have further members that aren't given here. A pair of members is compared in the methods that have both. The methods disagree on it if two put it in opposite orders, each by more than any stated margin, and it's otherwise too close to tell if one is within that margin. Signs are counted likewise. A percentage is null where the mean size is within the margin. Agreement between methods doesn't show that they're right.", "quantities": [{"quantity": "barrier for hopping, in the easiest direction, in eV", "methods_and_checks": ["Plane-wave PAW in the DFT code. Sites and paths were searched on a learned potential that was corrected to each member's first method, and were converged in every semilocal one, while any hybrid's values are single points. A barrier for hopping is the highest saddle on the lowest route that was found from the adatom's lowest site to a copy of it, less that site's energy. On flat faces, mostly of metals, r²SCAN+rVV10's barriers have a median error of 26% against 87 measurements, which misses our mark of 20%. No strained, capped, alloyed or partly covered metal was among them."], "members": [{"member": "Co", "note": "Its own record lists a doubt, and the adatom is only metastable on the surface. A rearranged structure has an adsorption energy of -4.32 eV in RPBE.", "RPBE": 0.823, "r²SCAN+rVV10": 0.738}, {"member": "Cu", "RPBE": 0.478, "r²SCAN+rVV10": 0.531}, {"member": "Mo", "note": "Its own record lists a doubt, and the adatom is only metastable on the surface. A rearranged structure has an adsorption energy of -4.75 eV in RPBE.", "RPBE": 0.924, "r²SCAN+rVV10": 1.011}, {"member": "Ru", "note": "Its own record lists a doubt, and the adatom is only metastable on the surface. A rearranged structure has an adsorption energy of -5.37 eV in RPBE.", "RPBE": 0.982, "r²SCAN+rVV10": 1.083}], "agreement": {"margin": 0.02, "r²SCAN+rVV10 against RPBE": {"on_each_member's_sign": {"agree": 4, "disagree": 0}, "on_each_pair's_order": {"agree": 6, "disagree": 0}, "mean_difference": 0.039, "mean_absolute_difference_as_percent_of_the_mean_size": 10.2, "mean_absolute_difference_in_changes_between_members_as_percent_of_their_mean_size": 36.7}}}, {"quantity": "barrier for exchange with a surface atom, in eV", "methods_and_checks": ["Plane-wave PAW in the DFT code. Sites and paths were searched on a learned potential that was corrected to each member's first method, and were converged in every semilocal one, while any hybrid's values are single points. In an exchange the adatom takes a surface atom's place, and that atom becomes the adatom. On flat faces, mostly of metals, r²SCAN+rVV10's barriers have a median error of 26% against 87 measurements, which misses our mark of 20%. No strained, capped, alloyed or partly covered metal was among them."], "members": [{"member": "Co", "note": "Its own record lists a doubt, and the adatom is only metastable on the surface. A rearranged structure has an adsorption energy of -4.32 eV in RPBE.", "RPBE": 1.35, "r²SCAN+rVV10": 1.372}, {"member": "Mo", "note": "Its own record lists a doubt, and the adatom is only metastable on the surface. A rearranged structure has an adsorption energy of -4.75 eV in RPBE.", "RPBE": 1.204, "r²SCAN+rVV10": 1.453}, {"member": "Ru", "note": "Its own record lists a doubt, and the adatom is only metastable on the surface. A rearranged structure has an adsorption energy of -5.37 eV in RPBE.", "RPBE": 1.41, "r²SCAN+rVV10": 1.582}], "agreement": {"margin": 0.02, "r²SCAN+rVV10 against RPBE": {"on_each_member's_sign": {"agree": 3, "disagree": 0}, "on_each_pair's_order": {"agree": 2, "disagree": 1}, "mean_difference": 0.148, "mean_absolute_difference_as_percent_of_the_mean_size": 11.2, "mean_absolute_difference_in_changes_between_members_as_percent_of_their_mean_size": 110.2}}}, {"quantity": "adsorption energy, in eV", "methods_and_checks": ["Plane-wave PAW in the DFT code. Sites and paths were searched on a learned potential that was corrected to each member's first method, and were converged in every semilocal one, while any hybrid's values are single points. An adsorption energy is from the clean slab and the free atom, and is negative where the atom binds. Against 26 measured adsorption energies of metal atoms, nearly all on metals, r²SCAN+rVV10's median error is 26% (0.53 eV; always guessing the measured median gives 15%), and it binds too strongly in 21. That misses our mark of 10%."], "members": [{"member": "Co", "note": "Its own record lists a doubt, and the adatom is only metastable on the surface. A rearranged structure has an adsorption energy of -4.32 eV in RPBE.", "RPBE": -3.456, "r²SCAN+rVV10": -3.869}, {"member": "Cu", "RPBE": -2.644, "r²SCAN+rVV10": -3.396}, {"member": "Mo", "note": "Its own record lists a doubt, and the adatom is only metastable on the surface. A rearranged structure has an adsorption energy of -4.75 eV in RPBE.", "RPBE": -3.372, "r²SCAN+rVV10": -3.441}, {"member": "Ru", "note": "Its own record lists a doubt, and the adatom is only metastable on the surface. A rearranged structure has an adsorption energy of -5.37 eV in RPBE.", "RPBE": -4.482, "r²SCAN+rVV10": -5.221}], "agreement": {"margin": 0.02, "r²SCAN+rVV10 against RPBE": {"on_each_member's_sign": {"agree": 4, "disagree": 0}, "on_each_pair's_order": {"agree": 6, "disagree": 0}, "mean_difference": -0.493, "mean_absolute_difference_as_percent_of_the_mean_size": 14.1, "mean_absolute_difference_in_changes_between_members_as_percent_of_their_mean_size": 42.4}}}]}